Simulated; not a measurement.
{"formula": "CuV2S4", "space_group": "F-43m", "property": "orbital make-up of the electronic states", "method": {"name": "r²SCAN, with Löwdin's projections of the states", "program": "our DFT code", "known_error": "In our tests on 61 crystals, our DFT code and VASP agreed within 0.05 eV on a centre and 1 point on a share nine times in ten, but another choice of orbitals often changes a share by 10 to 60% of itself, and typically moves a centre by 0.1 eV, or by 0.3 for an early metal's d and 0.7 for a metal's p."}, "notes": ["Our DFT code projects the states on free atoms' orbitals, made orthogonal by Löwdin's method, and our own script averages over energy, so counts and shares are approximate.", "A shell's centre is the mean energy of the middle 80% of its filled states, over all its element's atoms, and its marks are the means around their 10% and 90% points. Its count includes its share of the bonds, so a formally empty shell has one too.", "Energies are from the valence-band top, and states are counted down to −12 eV, or −17 for V 3d and S 3p. A shell may have gaps between its marks, so its centre is a mean and needn't be a level. Weight in a distant band can pull a mark far out, and the centre too.", "The shares of the highest filled and the lowest empty state are means over any states that are degenerate with them. Those within 0.3 eV can differ, since a flatter band nearby can outweigh that state.", "The rest of the states lies in shells that aren't named, such as most elements' outer s, or in no orbital, as between the atoms. Most metals' empty p shells aren't projected on, so their neighbours' counts and shares take in part of that weight.", "The remaining notes are on the crystal's structure and ground state.", "r²SCAN can choose the wrong magnetic order, or give one to a crystal that really has none."], "caution": "The crystal's structure or ground state is in some doubt; see the notes after the results.", "structure": {"cell": {"a": 9.845}, "sites": [["Cu", "4a", 0, 0, 0], ["Cu", "4c", 0.25, 0.25, 0.25], ["V", "16e", 0.618, 0.618, 0.618], ["S", "16e", 0.3785, 0.3785, 0.3785], ["S", "16e", 0.8667, 0.8667, 0.8667]], "relaxed_in": "r²SCAN", "starting_structure": "a calculated one from the Materials Project"}, "values": {"filled_shells": {"Cu 3d": {"electrons_per_atom": 9.6, "centre_eV": -2.52, "lower_mark_eV": -4.7, "upper_mark_eV": -1.1}, "V 3d": {"electrons_per_atom": 3.7, "centre_eV": -2.52, "lower_mark_eV": -6.3, "upper_mark_eV": -0.5}, "S 3p": {"electrons_per_atom": 4.7, "centre_eV": -3.84, "lower_mark_eV": -5.8, "upper_mark_eV": -1.4}}, "shares_within_0.3_eV_of_the_valence_band_top_percent": {"V 3d": 48, "S 3p": 33, "Cu 3d": 16, "the rest": 4}, "shares_within_0.3_eV_of_the_conduction_band_bottom_percent": {"V 3d": 81, "S 3p": 14, "Cu 3d": 3, "the rest": 2}, "shares_of_the_highest_filled_state_percent": {"S 3p": 71, "Cu 3d": 25, "V 3d": 2, "the rest": 2}, "shares_of_the_lowest_empty_state_percent": {"V 3d": 83, "S 3p": 13, "Cu 3d": 1, "the rest": 3}, "other_spins_edge_below_the_valence_band_top_eV": 0.09, "other_spins_edge_above_the_conduction_band_bottom_eV": 0.11, "top_and_bottom_have_opposite_spins": true}, "ground_state": {"method": "r²SCAN", "program": "our DFT code", "energy_above_hull_meV_per_atom": 13, "magnetic_order": "ferromagnetic"}, "notes_on_the_results": {"notes": ["The remaining notes are on the crystal's structure and ground state.", "The V ions lie on a symmetry axis and, by a rough count from the net moment, may have their d level partly filled, and no run started from a Jahn–Teller distortion that alternates from ion to ion. So r²SCAN could have missed a gap that needs such a distortion, or an order of the orbitals or charges.", "Calculated moments can open a gap as narrow as this crystal's in one that is really a metal, as r²SCAN's do in TaSe₂, though a real gap may also be wider."]}, "run_times": {"this_property": ["Our DFT code, r²SCAN single point with density of states (14 atoms, 6×6×6 k-mesh, 10×10×10 k-mesh for the density of states, spin-polarised): 42 s on 16 vCPUs (AMD EPYC)."]}}